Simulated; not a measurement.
{"formula": "Cs2CaCuBr5", "space_group": "Cmc2_1", "property": "relaxed structure and formation energy", "method": {"name": "r²SCAN+rVV10", "program": "dft"}, "notes": ["A learned potential took the relaxation's first steps, and DFT finished it. No distortion of lower symmetry was looked for, except any that an order of spins or orbitals brings, so the crystal may be unstable against one.", "The hull is built from a list of measured and predicted phases of these elements, in the same method. Most of those were relaxed by a learned potential and then loosely by DFT, which in a few left the potential's cell as it was.", "In our tests the cohesive energies of 22 transition metals missed by 0.4 eV per atom on average, and a compound carries its elements' errors in proportion.", "A label such as Cs1 counts that element's sites, in the structure's order.", "The formation energy is relative to bcc Cs, fcc Ca, fcc Cu and solid Br₂.", "Our list of phases has no other structure of this formula, so none was compared.", "r²SCAN binds monovalent Cu in halides too weakly against divalent Cu and the metal, by 0.3 to 0.5 eV for each Cu atom in our tests against measurement. So it makes the real CuCl, CuBr and CuI unstable, and halides with less Cu too stable.", "r²SCAN+rVV10 puts Cu's and Ag's filled d levels too high, so such a compound's gap is typically 1 to 2 eV too narrow, and can close."], "caution": "Some of these results are doubtful; see the notes after them.", "structure": {"cell": {"a": 4.329, "b": 19.605, "c": 14.725}, "sites": [["Cs", "4a", 0, 0.1252, 0], ["Cs", "4a", 0, 0.1274, 0.3544], ["Ca", "4a", 0, 0.1826, 0.6704], ["Cu", "4a", 0, 0.4466, 0.2735], ["Br", "4a", 0, 0.0355, 0.6903], ["Br", "4a", 0, 0.3135, 0.0393], ["Br", "4a", 0, 0.3172, 0.307], ["Br", "4a", 0, 0.3267, 0.6769], ["Br", "4a", 0, 0.4993, 0.42]], "relaxed_in": "r²SCAN+rVV10", "before_relaxation": {"source": "a calculated one from the Alexandria database", "space_group": "Cmc2_1", "cell": {"a": 4.419, "b": 20.858, "c": 14.896}, "sites": [["Cs", "4a", 0, 0.1207, 0], ["Cs", "4a", 0, 0.124, 0.3643], ["Ca", "4a", 0, 0.1959, 0.6724], ["Cu", "4a", 0, 0.4338, 0.261], ["Br", "4a", 0, 0.0566, 0.6796], ["Br", "4a", 0, 0.3017, 0.0408], ["Br", "4a", 0, 0.3104, 0.3071], ["Br", "4a", 0, 0.3328, 0.6815], ["Br", "4a", 0, 0.493, 0.4006]]}}, "values": {"formation_energy_eV_per_atom": -1.758, "energy_above_hull_meV_per_atom": 36, "cohesive_energy_eV_per_atom": 3.46, "band_gap_eV": 2.53, "gap_is_direct": true, "least_direct_gap_eV": 2.53, "density_g_per_cm3": 4.09, "volume_Å3_per_atom": 34.71, "magnetic_order": "none", "dimensions_of_bonding": 3, "is_polar": true, "nearest_neighbours_Å": {"Cu–Br": 2.39, "Ca–Br": 2.83, "Cs–Br": 3.45}, "neighbours": {"Cs1": "8 Br (7 at 3.47 to 3.75 and 1 at 4.22 Å) and 2 Cu at 4.22 Å [1 more Br at 4.89 Å]", "Cs2": "8 Br at 3.45 to 4.00 Å", "Ca": "6 Br (1 at 2.83, 3 at 2.90 and 2 at 2.96 Å) [CaBr₆ octahedron, angles 85 to 97°]", "Cu": "4 Br (1 at 2.39, 2 at 2.51 and 1 at 2.58 Å) [CuBr₄ tetrahedron, angles 103 to 119°]", "Br1": "2 Cu at 2.51 Å (119° apart), 1 Ca at 2.90 Å and 2 Cs at 4.00 and 4.22 Å", "Br2": "2 Ca at 2.90 Å (97° apart) and 3 Cs (2 at 3.67 and 1 at 3.74 Å)", "Br3": "1 Cu at 2.58 Å, 2 Ca at 2.96 Å and 3 Cs (2 at 3.75 and 1 at 3.79 Å)", "Br4": "1 Ca at 2.83 Å and 4 Cs (2 at 3.51 and 2 at 3.52 Å)", "Br5": "1 Cu at 2.39 Å and 4 Cs (2 at 3.45 and 2 at 3.47 Å)"}, "shortest_distances_of_other_pairs_Å": {"Ca–Cu": 3.66}, "lowest_mixture_of_other_formulas": [{"formula": "CsCaBr3", "space_group": "I4/mcm", "share_of_atoms": 0.556, "formation_energy_eV_per_atom": -2.256, "structure_is_by_analogy": true}, {"formula": "Cs3Cu2Br5", "space_group": "Pnma", "share_of_atoms": 0.318, "formation_energy_eV_per_atom": -1.389, "structure_is_from": "the Materials Project"}, {"formula": "CsCu2Br4", "space_group": "I4/m", "share_of_atoms": 0.111, "formation_energy_eV_per_atom": -0.904, "structure_is_from": "Alexandria"}, {"formula": "Cu", "share_of_atoms": 0.016}], "energy_above_that_mixture_meV_per_atom": 36}, "notes_on_the_results": {"notes": ["The crystal's relaxation moved far from the starting structure.", "Through its 6 Br, Ca shares edges with 2 Ca and 2 Cu. Through its 4 Br, Cu shares edges with 2 Ca, and corners with 2 Cu (Cu–Br–Cu 119°). That count leaves out Cs.", "No moments survive from a start with parallel spins.", "The band gap is direct, at Γ."], "on_the_method": {"known_error": "On compounds with a large volume per atom in our tests, it missed measured formation enthalpies by 0.06 eV per atom and volumes by 1.7% on average. Its competing phases and elements may have used any of our builds. Put on one zero, their energies agreed within 0.13 meV per atom in nine of ten, but about one magnetic run in fifty ended in another state."}}, "run_times": {"relaxation_and_ground_state": ["The learned potential PET-MAD, first guess at the structure, which DFT may not use (18 atoms): 28 s on 4 vCPUs (AMD EPYC).", "r²SCAN+rVV10 single point (18 atoms, 20 k-points, spin-polarised): 61 s on 4 vCPUs (Intel Xeon).", "r²SCAN+rVV10 single point (18 atoms, 80 k-points): 13 s on 16 vCPUs (Intel Xeon).", "r²SCAN+rVV10 relaxation (18 atoms, 20 k-points, 8 steps): 35 s on 16 vCPUs (Intel Xeon).", "r²SCAN+rVV10 single point with band energies (18 atoms, 20 k-points, bands at 54 k-points): 19 s on 16 vCPUs (Intel Xeon).", "r²SCAN+rVV10 single point with band energies (18 atoms, 20 k-points, bands at 5 k-points): 34 s on 4 vCPUs (Intel Xeon).", "Together these used 26 vCPU-minutes."]}}